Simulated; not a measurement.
{"series": "Capture at the levels of F_O–Mg_Si in α-quartz SiO₂", "what_changes": "the charge", "about": "These values are gathered from the members' own records, and the series may have further members that aren't given here. A pair of members is compared in the methods that have both. The methods disagree on it if two put it in opposite orders, each by more than any stated margin, and it's otherwise too close to tell if one is within that margin. Signs are counted likewise. A percentage is null where the mean size is within the margin. Agreement between methods doesn't show that they're right.", "quantities": [{"quantity": "the level above the valence band, in eV", "methods_and_checks": ["DFT, in supercells of 120 to 224 sites, with the screened hybrid HSE06, r²SCAN with 1/ε∞ of exact exchange (DD-r²SCAN), the middle-range hybrid HISS and plain r²SCAN. Each has its own band edges and its own curves, along the line between the two charges' minima. A small v is a vacancy. HSE06's levels passed their lab check, missing 55 measured ones, mostly in Si, Ge and GaN, by 0.13 eV on average (10% of the gap), while HISS's and r²SCAN's failed it. HSE06's differences within a host missed by 0.14 eV, nearly their own mean size, its only three in oxides were about 0.4 eV too shallow, and no gate oxide or silicon nitride was checked."], "members": [{"member": "(+2/+1)", "note": "Its own record has further notes. In F_O–Mg_Si(+2), Mg has left its site. In F_O–Mg_Si(+1), Mg has left its site. It's outside the gap in r²SCAN.", "HSE06": 0.51, "DD-r²SCAN": 2.27, "HISS": 1.14, "r²SCAN": -0.26}, {"member": "(+1/0)", "note": "Its own record has further notes. In F_O–Mg_Si(+1), Mg has left its site. It's outside the gap in r²SCAN.", "HSE06": 1.23, "DD-r²SCAN": 2.46, "HISS": 1.82, "r²SCAN": -0.07}, {"member": "(0/-1)", "note": "Its own record has further notes.", "HSE06": 1.93, "r²SCAN": 1.29}], "agreement": {"margin": 0.03, "all methods": {"on_each_pair's_order": {"agree": 3, "disagree": 0}}, "r²SCAN against HSE06": {"on_each_pair's_order": {"agree": 3, "disagree": 0}, "mean_difference": -0.903, "mean_absolute_difference_as_percent_of_the_mean_size": 73.8, "mean_absolute_difference_in_changes_between_members_as_percent_of_their_mean_size": 46.5}, "DD-r²SCAN against HSE06": {"on_each_member's_sign": {"disagree": 0}, "on_each_pair's_order": {"disagree": 0}, "mean_difference": 1.5, "mean_absolute_difference_as_percent_of_the_mean_size": 171.8, "mean_absolute_difference_in_changes_between_members_as_percent_of_their_mean_size": 73.6}, "HISS against HSE06": {"on_each_member's_sign": {"disagree": 0}, "on_each_pair's_order": {"disagree": 0}, "mean_difference": 0.61, "mean_absolute_difference_as_percent_of_the_mean_size": 70.1, "mean_absolute_difference_in_changes_between_members_as_percent_of_their_mean_size": 5.6}}}, {"quantity": "the mean of the two charges' relaxation energies, in eV", "methods_and_checks": ["DFT, in supercells of 120 to 224 sites, with the screened hybrid HSE06, r²SCAN with 1/ε∞ of exact exchange (DD-r²SCAN), the middle-range hybrid HISS and plain r²SCAN. Each has its own band edges and its own curves, along the line between the two charges' minima. A small v is a vacancy. These missed their lab check: 20 in HSE06, mostly in GaN, were too large by 0.17 eV on average (53% of their mean), as an offset and not a factor, though changes within a host were good to 28%."], "members": [{"member": "(+2/+1)", "note": "Its own record has further notes. In F_O–Mg_Si(+2), Mg has left its site. In F_O–Mg_Si(+1), Mg has left its site. HSE06's and r²SCAN's rest on an extended curve.", "HSE06": 1.52, "HISS": 1.68, "r²SCAN": 1.25}, {"member": "(+1/0)", "note": "Its own record has further notes. In F_O–Mg_Si(+1), Mg has left its site. HSE06's rests on an extended curve. In r²SCAN the relaxation energy of F_O–Mg_Si(+1) is from a calculated point that the curves leave out, where the carrier has partly spread.", "HSE06": 3.96, "DD-r²SCAN": 5.06, "HISS": 4.83}, {"member": "(0/-1)", "note": "Its own record has further notes.", "HSE06": 1.26, "r²SCAN": 0.85}]}, {"quantity": "the classical barrier to capturing an electron, in eV, where the level is in the gap and the curves give one under 2.5", "methods_and_checks": ["DFT, in supercells of 120 to 224 sites, with the screened hybrid HSE06, r²SCAN with 1/ε∞ of exact exchange (DD-r²SCAN), the middle-range hybrid HISS and plain r²SCAN. Each has its own band edges and its own curves, along the line between the two charges' minima. A small v is a vacancy. These missed their lab check: half of 16 in HSE06 were 0.12 to 2.3 eV where the measured activation energy is under 0.09, so a high one doesn't show that the real capture is slow."], "members": [{"member": "(+2/+1)", "note": "Its own record has further notes. In F_O–Mg_Si(+2), Mg has left its site. In F_O–Mg_Si(+1), Mg has left its site. HSE06's is over 2.5."}, {"member": "(+1/0)", "note": "Its own record has further notes. In F_O–Mg_Si(+1), Mg has left its site. HSE06's and HISS's rest on an extended curve.", "HISS": 0.08}, {"member": "(0/-1)", "note": "Its own record has further notes."}]}, {"quantity": "the classical barrier to capturing a hole, in eV, where the level is in the gap and the curves give one under 2.5", "methods_and_checks": ["DFT, in supercells of 120 to 224 sites, with the screened hybrid HSE06, r²SCAN with 1/ε∞ of exact exchange (DD-r²SCAN), the middle-range hybrid HISS and plain r²SCAN. Each has its own band edges and its own curves, along the line between the two charges' minima. A small v is a vacancy. These missed their lab check: half of 16 in HSE06 were 0.12 to 2.3 eV where the measured activation energy is under 0.09, so a high one doesn't show that the real capture is slow."], "members": [{"member": "(+2/+1)", "note": "Its own record has further notes. In F_O–Mg_Si(+2), Mg has left its site. In F_O–Mg_Si(+1), Mg has left its site.", "DD-r²SCAN": 0.07, "HISS": 0.04}, {"member": "(+1/0)", "note": "Its own record has further notes. In F_O–Mg_Si(+1), Mg has left its site. HSE06's rests on an extended curve."}, {"member": "(0/-1)", "note": "Its own record has further notes. HSE06's is not found, as the level stops moving. r²SCAN's rests on an extended curve."}]}]}